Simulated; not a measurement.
{"formula": "Na4AgF5", "space_group": "Immm", "property": "point defect", "of": {"defect": "O on F's site", "site": ["F", "2d", 0.5, 0, 0.5]}, "method": {"name": "r²SCAN supercell at one k-point, searched from several starting structures in PBEsol, relaxed in VASP, given its energies by single points in our DFT code, corrected for its size, and set against HSE06's band edges", "program": "VASP 6.6.1 for the supercells' structures, with our DFT code for their energies, our DFT code for the band edges and the permittivity, and pydefect 0.10.1 for the correction", "known_error": "Twenty-four acceptors' levels were 0.26 eV from measured ones on average, and mostly too deep, and localised holes were up to 0.8 eV too deep; formation energies were 0.5 eV off for Schottky and Frenkel pairs, nearly all in halides, and a like calculation of neutral oxygen vacancies was 0.8 eV off. All those tests but the oxygen vacancies' had VASP's energies for the supercells, and not our DFT code's. The cells weren't relaxed again in our DFT code, which would usually change the energies only slightly. A capture's relaxation and emission peak are more sensitive to that."}, "notes": ["Charges from +1 to −1 were calculated, in a supercell of 60 atoms whose images lie 9.8 Å apart. There, at one mean-value k-point, away from Γ, VASP relaxed twelve defect structures with PBEsol, and then, with r²SCAN, the best at each charge that the defect held. A relaxation stops, often at its first step in the second functional, once it is predicted to gain under 4 meV more in the first or 8 meV in the second, and that gain is counted. One that runs out of steps may have up to 50 meV left. The size correction (after Kumagai and Oba) uses a static permittivity of 5.4 to 6.7 by axis. Of three sites it is on the one that is lowest at a charge of −1, by 0.32 and 1.69 eV in PBEsol. Its other charges were started only there, and on another site its levels may differ.", "F₂ and O₂ are taken as no richer than at 1000 K and 1 bar, and all else is at 0 K.", "The remaining notes are on the crystal's structure and ground state.", "r²SCAN puts Cu's and Ag's filled d levels too high, so such a compound's gap is typically 1 to 2 eV too narrow, and can close."], "caution": "Some of these results are doubtful; see the notes after them.", "values": {"host_band_gap_eV": 3.68, "stable_charges": [0, -1], "further_charges_may_be_stable": true, "transition_levels": [{"charges": "0/-1", "above_valence_band_eV": 2.36, "below_conduction_band_eV": 1.32, "kind": "hole localised at the defect"}], "formation_energy_with_fermi_level_at_valence_band_top_eV": {"0": 1.82, "-1": 4.18}, "formation_energy_with_fermi_level_in_mid_gap_eV": 1.82, "growth_for_these_energies": {"favours_the_defect": "most", "chemical_potentials_from_elements_at_0_K_eV": {"O": -1.1, "F": -1.93}, "in_equilibrium_with": ["the phases into which the crystal would decompose, in its place", "O₂ gas at 1000 K and 1 bar", "solid NaF from the Materials Project", "solid NaAgF₂ (structure by analogy)", "solid NaAg₄F₄ from our own calculations"]}, "unpaired_electrons": {"0": 1, "-1": 0}, "capture_of_a_carrier": {"charge_before": 0, "captures": "electron", "zero_phonon_line_eV": 1.32, "relaxation_energy_eV": 1.08, "mean_phonon_energy_meV": 37, "huang_rhys_factor": 29.3, "classical_barrier_to_nonradiative_capture_eV": 0.01, "emission_peak_if_radiative_eV": null, "emission_width_at_300_K_eV": null}}, "structure": {"cell": {"a": 3.266, "b": 4.675, "c": 16.746}, "sites": [["Na", "4i", 0, 0, 0.2043], ["Na", "4i", 0, 0, 0.3977], ["Ag", "2a", 0, 0, 0], ["F", "2d", 0.5, 0, 0.5], ["F", "4j", 0.5, 0, 0.1116], ["F", "4j", 0.5, 0, 0.3012]], "relaxed_in": "r²SCAN", "starting_structure": "a calculated one, made by putting other elements into a structure from the Materials Project or the Crystallography Open Database and relaxing it with the learned potential PET-OMat"}, "ground_state": {"method": "r²SCAN", "program": "our DFT code", "energy_above_hull_meV_per_atom": 15, "magnetic_order": "none"}, "notes_on_the_results": {"notes": ["Aligned by the mean electrostatic potential, HSE06's valence-band top lies 1.03 eV below r²SCAN's, and its conduction-band bottom 0.46 eV above r²SCAN's, whose gap is 2.19 eV with the supercell's settings. Unless it is said below, a deep level stays put while those edges move, so its depth changes by that edge's shift.", "The formation energies and levels are from single points in our DFT code with r²SCAN, at the same k-point, on the structures that VASP relaxed: the perfect cell's and the defect's at charges of +1, 0 and −1, and also as the trapped hole distorts it. The elements' energies are our DFT code's too, as the chemical potentials are. The structures, the spins, the orbitals that decide which states count and the relaxation that follows a capture are VASP's. So are r²SCAN's own gap and band edges above, and the energy by which the perfect crystal traps a carrier, which therefore compares only roughly with the energies here.", "At the level (0/−1) the hole is localised on and around one Ag (one with 1 F and 1 O neighbours). Its energy is taken from the orbital that it empties, in the distorted cell with that orbital filled, since r²SCAN would spread it out, and moves with the valence-band top from r²SCAN to HSE06. It isn't known whether the defect can turn positive, since no starting structure put a second hole into the first one's distortion.", "At a charge of −1, it has 2 Ag at 2.16 Å and 4 Na at 2.33 Å, where F had 2 Ag at 2.34 Å and 4 Na at 2.37 Å. At a charge of 0 the defect has the localised hole. 36% of its orbital is on one Ag, with 30% on another Ag and 20% on one O nearby. The first Ag's bond to O, of 2.16 Å, shortens by 0.04 Å, and its bond to F, of 2.33 Å, lengthens by 0.02 Å. Farther out, four Ag at 3.10 to 5.45 Å move most, by 0.14 to 0.18 Å.", "These energies put the crystal 15 meV per atom above its competing phases of other formulas, which is within the functional's error, so it is taken as level with them, which narrows the chemical potentials' range or fixes them.", "At a charge of 0 the defect can capture an electron from the conduction-band bottom, which frees 1.32 eV. The atoms then move, by 3.8 amu^½ Å in mass-weighted distance, and give 1.08 eV to phonons, so the emission peaks at 0.23 eV. Of that relaxation, 0.60 eV is the correction for the cell's size, mostly for the ions' polarisation beyond it. The motion and its forces are only those within the cell. By the forces that set off that motion, the phonons' mean energy is 37 meV, and so the Huang–Rhys factor is 29. That makes the band 0.47 eV wide at half its height in the cold, and 0.60 eV at 300 K. The two states' parabolas cross 0.01 eV up, which is the classical barrier to capture without light. Any error in HSE06's gap passes into these energies. Stiff modes rule the phonons' mean energy, so the Huang–Rhys factor is a lower bound. By these energies so much of what the capture frees goes to phonons that it would hardly give light, so its peak and width are only for information. The electron is taken from its band's edge, though by this method it first traps itself in this crystal, by 0.42 eV, which would lower the zero-phonon line by as much. In our tests in GaN, this method's emission peaks were 0.15 to 0.9 eV too low.", "These further numbers aren't settled. A state at a charge of +1 isn't counted, since this method can't put a further, loosely held hole on the same footing as the trapped first one. If it is counted, then by r²SCAN's own states, at +1, 0 and −1, without the trapped one, (+1/0) lies 0.54 eV above the valence-band top.", "By this method a hole also traps itself in the perfect crystal, by 1.19 eV, so no more than the rest of its depth binds it to the defect.", "Only the nearest neighbours are listed, so longer bonds may be left out. HSE06 often makes so wide a gap too narrow, by a few tenths of an eV or, in the widest, by over 2 eV, so levels may lie further from one edge or both than is given, and one just inside the true gap may be missed. The edges' error also passes into the formation energies of charged states, and of those with a shallow or localised carrier."]}, "run_times": {"this_property": ["Our DFT code, r²SCAN single point (10 atoms, 80 k-points): 6 s on 4 vCPUs (Intel Xeon).", "Our DFT code, HSE06 single point with band energies (10 atoms, 100 k-points, bands at 1 k-point): 17 s on 16 vCPUs (AMD EPYC).", "Our DFT code, r²SCAN single point with band energies (10 atoms, 200 k-points, bands at 4 k-points): 12 s on 4 vCPUs (Intel Xeon).", "Our DFT code, r²SCAN DFPT Γ-point phonons, permittivity and Born charges with their ground state (10 atoms, 80 k-points, further k-points of its own for the field's response): 33 s on 16 vCPUs (Intel Xeon).", "pydefect, finite-size charge corrections, 17 runs: 1 to 4 s each on 4 vCPUs (AMD EPYC), summing to 39 s.", "Our DFT code, r²SCAN single point, 5 runs (60 atoms, 1 k-point): from 18 s (charged cell) to 30 s (spin-polarised) on 4 vCPUs (Intel Xeon), summing to 1.9 min.", "Our DFT code, r²SCAN single point with band energies (10 atoms, 200 k-points, bands at 16 k-points): 11 s on 4 vCPUs (Intel Xeon).", "Its runs, timed or not, include those on the perfect crystal, and any on an element, but not those behind its hull of competing phases."]}}